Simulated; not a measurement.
{"formula": "RbCaH3", "space_group": "Pm-3m", "property": "lattice thermal conductivity", "of": {"temperature_K": 600}, "method": {"name": "the phonons' Boltzmann equation with three-phonon, four-phonon and isotope scattering, and wave-like tunnelling between branches, on forces from r²SCAN", "program": "The DFT code, phono3py 4.13 and FourPhonon 1.3, with our own scripts for the force constants", "known_error": "In our tests near 300 K, some in PBEsol, crystals that were too anharmonic for this method or had imaginary modes came out at 0.3 to 4 times the measured value."}, "notes": ["Wavevectors q are in the reciprocal axes of the conventional cell.", "The remaining notes are on the crystal's structure and ground state.", "The gap in r²SCAN is typically 20 to 30% too narrow, by our tests."], "caution": "Some of these results are doubtful; see the notes after them.", "values": {"conductivity_W_per_m_K": null}, "structure": {"cell": {"a": 4.515}, "sites": [["Rb", "1a", 0, 0, 0], ["Ca", "1b", 0.5, 0.5, 0.5], ["H", "3c", 0, 0.5, 0.5]], "relaxed_in": "r²SCAN", "starting_structure": "a measured one from the Crystallography Open Database"}, "ground_state": {"method": "r²SCAN", "program": "dft", "energy_above_hull_meV_per_atom": 9, "magnetic_order": "none"}, "notes_on_the_results": {"notes": ["The conductivity isn't settled, since at 600 K the calculated widths of its phonons are on average 25.1% of their frequencies, counting none as over 100%, and we trust this perturbation theory only up to 8%. Without four-phonon scattering, whose calculated rates are unsure once they are so high, the mean width would be 14.6%. The fitted force constants give no imaginary phonon.", "The solution itself came to 1.54 W/(m K), as a mean over directions. That and the figures below may be far off, and count as no values. In our tests, crystals that were too anharmonic mostly came out at 0.4 to 0.9 times their measured conductivities, but CuI at 4 times. The force constants were fitted to the forces in 74 randomly displaced supercells, with Born charges found by perturbation theory with r²SCAN.", "The heat capacity is 1.93 MJ/(m³ K). In displacements as large as classical thermal motion's, the cubic forces are 27% of the harmonic ones. The strongest bonds set that figure, which says little of a loosely held atom. Over all the modes, most of which carry little heat, the phonons' widths are on average 25.1% of their frequencies, and would be 14.6% without four-phonon scattering. Four-phonon collisions make 33% of the scattering of those that carry the heat.", "Half of the heat is carried by phonons below 67 cm⁻¹, and nine tenths below 455, in a spectrum that reaches 1323 and whose widest gap runs from 725 to 1119. Half is carried by free paths of over 3.3 nm, in modes that hold 2.4% of the heat capacity. Half is carried by phonons that are faster than 2.9 km/s, and half by those that live longer than 1.4 ps. These medians follow whichever modes still carry the heat, so more scattering can raise them.", "By frequency, in steps of 100 cm⁻¹ from zero, the shares of the heat are 51, 29, 2, 4, 6 and 6%, with 2% above 600. By branch, counted from the lowest at each wavevector, the first 6 carry 16, 13, 22, 11, 11 and 7%, and the other 9 together 20%.", "These are the 8 modes with the largest shares of the heat on this mesh of 2,197 wavevectors, each with its number of equivalent wavevectors, its frequency, speed and lifetime, and their joint share: branch 3 at q = (1/13, 1/13, 0), ×12, 37 cm⁻¹, 4.1 km/s, 13 ps, 7.3%; branch 3 at q = (1/13, 0, 0), ×6, 27 cm⁻¹, 4.4 km/s, 17 ps, 6.5%; branch 1 at q = (1/13, 1/13, 0), ×12, 23 cm⁻¹, 2.7 km/s, 14 ps, 3.4%; branch 2 at q = (1/13, 0, 0), ×6, 16 cm⁻¹, 2.8 km/s, 18 ps, 2.6%; branch 1 at q = (1/13, 0, 0), ×6, 16 cm⁻¹, 2.8 km/s, 18 ps, 2.6%; branch 1 at q = (2/13, 1/13, 0), ×24, 34 cm⁻¹, 2.3 km/s, 9.5 ps, 2.6%; branch 2 at q = (1/13, 1/13, 0), ×12, 24 cm⁻¹, 2.7 km/s, 10.0 ps, 2.4%; branch 3 at q = (1/13, 1/13, 1/13), ×8, 44 cm⁻¹, 3.8 km/s, 8.1 ps, 2.4%. The modes nearest Γ also stand for the longer waves that the mesh misses, so their shares, and those of the lowest frequencies, depend on the mesh. The four-phonon rates are sampled at random, so the lifetime and share of a mode that is scattered mostly that way can be far off.", "It would be 47% higher without four-phonon scattering, the same with one isotope of each element, and 2% lower by relaxation times, which treat every collision as resisting the flow. Tunnelling between modes gives 25% of it, or 0.39 W/(m K), which is left out of the shares of the heat above. Our own correction for the longest sound waves, which phono3py's mesh samples poorly, gives 8% of the conductivity. In grains of 100 nm, whose walls scatter every phonon, it is 1.37 W/(m K), or 89% as much. That includes 0.39 W/(m K) of tunnelling, which was calculated again with the walls' scattering added to the modes' widths. Of the heat in those grains, tunnelling aside, half is carried below 138 cm⁻¹ and nine tenths below 458, and the lowest three branches carry 44%. Tunnelling isn't calculated again for the mean values without four-phonon scattering and with one isotope of each element, but is held at 0.39 W/(m K).", "By the fitted force constants, the lowest optical mode at Γ is 106 cm⁻¹, with 62% of its kinetic energy on Ca and 34% on Rb; and the lowest mode of the waves that double the cell, at M, is 59 cm⁻¹, with 100% of its kinetic energy on Rb. A mode can be low because its atoms are heavy, so these shares needn't show which atom is held most loosely.", "At 600 K its phonons are strongly damped. Heat then also shifts their frequencies, which is left out, and can change the value by a third or more. Hydrogen's zero-point motion is large, and its effect on the force constants is left out. In our test, r²SCAN gave LiH 1.5 times its measured conductivity, and NaH 3 times a pressed pellet's.", "A separate calculation of its harmonic spectrum, by frozen waves, found no imaginary mode at its own wavevectors."]}, "run_times": {"this_property": ["Drawing of randomly displaced supercells: 1 s on 4 vCPUs (AMD EPYC).", "r²SCAN single point, 60 runs: from 7 s (20 atoms, 18 k-points) to 13 s (30 atoms, 16 k-points) on 4 vCPUs (AMD EPYC), summing to 10 min.", "r²SCAN single point, 18 runs (30 atoms): from 4 s to 9 s (both of those: 18 k-points) on 16 vCPUs (AMD EPYC), summing to 2.1 min.", "r²SCAN DFPT permittivity and Born charges with their ground state (5 atoms, 5×5×5 k-mesh, further k-points of its own for the field's response): 11 s on 4 vCPUs (AMD EPYC).", "phono3py and FourPhonon, phonon Boltzmann transport with three-phonon scattering and randomly sampled four-phonon processes, after a fit of force constants to given forces (5 atoms, 2,197 three-phonon q-points): 88 s on 16 vCPUs (AMD EPYC).", "Together these used 98 vCPU-minutes."]}}